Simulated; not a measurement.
{"formula": "Ca6Bi2PS", "space_group": "P2_1/c", "property": "magnetic ground state among collinear orders", "method": {"name": "r²SCAN+rVV10", "program": "dft", "known_error": "On metals with no moment on V to Ni or in an f shell in our tests, it told rightly whether a magnet has a net moment or is an antiferromagnet in 4 of 7, gave moments to 7 of 18 that have no magnetic order, and made weak magnets' moments several times too large. Its competing phases and elements may have used any of our builds. Put on one zero, their energies agreed within 0.13 meV per atom in nine of ten, but about one magnetic run in fifty ended in another state."}, "notes": ["The moments are spins alone, and a site's is that within a sphere whose radius is about 0.4 of its atom's shortest bond.", "A label such as Ca1 counts that element's sites, in the structure's order.", "The values with spin–orbit coupling rest on a further run, with no atom moved and the spins started along c. All the others leave it out.", "The polarisation is averaged over about 0.1 eV."], "caution": "Some of these results are doubtful; see the notes after them.", "structure": {"cell": {"a": 7.181, "b": 8.044, "c": 12.681, "beta": 124.47}, "sites": [["Ca", "4e", 0.1362, 0.0389, 0.2491], ["Ca", "4e", 0.2355, 0.6963, 0.0537], ["Ca", "4e", 0.3737, 0.1892, 0.0559], ["Bi", "4e", 0.2845, 0.0878, 0.7473], ["P", "2a", 0, 0, 0], ["S", "2d", 0.5, 0, 0.5]], "relaxed_in": "r²SCAN+rVV10", "starting_structure": "a calculated one from the Alexandria database"}, "values": {"magnetic_order": "ferromagnetic", "kind_of_order_is_decided_in_this_method": true, "net_moment_μB_per_formula_unit": 0.99, "magnetisation_T": 0.038, "site_moments_μB": {"Ca1": 0.04, "Ca2": 0.04, "Ca3": 0.04}, "spin_polarisation_at_fermi_level_percent": 94, "with_spin_orbit": {"net_spin_moment_μB_per_formula_unit": 0.97}, "without_it_on_the_same_k_points": {"net_spin_moment_μB_per_formula_unit": 0.97}, "list_of_orders": [{"order": "parallel spins", "energy_meV_per_magnetic_atom": 0}, {"order": "no moments", "energy_meV_per_magnetic_atom": 12.3}]}, "ground_state": {"method": "r²SCAN+rVV10", "program": "dft", "energy_above_hull_meV_per_atom": 95}, "notes_on_the_results": {"notes": ["By their coarse meshes of k-points, the list's energies can be several meV off.", "DFT often gives a metal weak moments that the real one lacks, so this one's may not be real.", "This is the lowest state found from nine collinear starts. The list's distances and energies, per Ca, are from rougher runs with fewer k-points, on the structure relaxed from parallel spins. With the two compared states relaxed and with the full k-points, the best other state lies 11.0 meV per Ca higher. Most of the moment lies outside the spheres of the atoms that count as magnetic, so these energies aren't couplings between those atoms' spins.", "It isn't a half-metal: the minority spin has a gap of 1.45 eV, but the Fermi level lies 0.11 eV above it."]}}